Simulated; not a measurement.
{"formula": "C16H14N2O4", "space_group": "P-1", "property": "Bader charges", "method": {"name": "r²SCAN+rVV10, with Bader's analysis of the density", "program": "our DFT code", "known_error": "In our tests on over 100 crystals, our DFT code's and VASP's mean charges of an element differed by 0.01 e in the median, and by about 0.3 e at most, in perchlorates, where our DFT code's match a calculation with all the electrons."}, "notes": ["Sites are numbered by element in the order of the structure's list, and are given only where an element's atoms differ by 0.05 e or more.", "A Bader charge is not an oxidation state: in a salt it's usually smaller, and in an alloy it also counts how the atoms share the space.", "Our own script averages the atoms' charges, and gives any maximum of the density on a bond between two like atoms of a non-metal or metalloid to those atoms.", "The remaining notes are on the crystal's structure and ground state.", "In a crystal of molecules, the gap in r²SCAN+rVV10 was typically 35 to 45% narrower than by G₀W₀ in our tests."], "values": {"mean_charges_e": {"C": 0.33, "H": 0.17, "O": -1.25, "N": -1.34}, "charges_of_unlike_sites_e": {"C1": -0.05, "C2": -0.04, "C3": 1.66, "C4": 0.54, "C5": -0.01, "C6": -0.01, "C7": -0.01, "C8": 0.56, "H1": 0.1, "H2": 0.09, "H3": 0.63, "H4": 0.07, "H5": 0.11, "H6": 0.08, "H7": 0.12}, "mean_basin_volumes_Å3": {"C": 9.7, "H": 5.2, "O": 17.4, "N": 14.4}}, "structure": {"cell": {"a": 5.899, "b": 7.501, "c": 8.096, "alpha": 93.99, "beta": 93.9, "gamma": 113.04}, "sites": [["C", "2i", 0.0012, 0.217, 0.4082], ["C", "2i", 0.0793, 0.951, 0.5213], ["C", "2i", 0.166, 0.6881, 0.6409], ["C", "2i", 0.2212, 0.2701, 0.9824], ["C", "2i", 0.295, 0.1335, 0.0476], ["C", "2i", 0.4417, 0.8288, 0.1692], ["C", "2i", 0.4637, 0.0766, 0.9693], ["C", "2i", 0.4749, 0.3068, 0.7737], ["H", "2i", 0.0891, 0.3152, 0.0409], ["H", "2i", 0.1928, 0.2857, 0.3818], ["H", "2i", 0.1801, 0.4798, 0.7723], ["H", "2i", 0.2186, 0.0722, 0.1581], ["H", "2i", 0.2723, 0.0178, 0.4966], ["H", "2i", 0.3081, 0.8607, 0.2371], ["H", "2i", 0.4579, 0.6229, 0.3361], ["O", "2i", 0.0611, 0.5461, 0.7341], ["O", "2i", 0.3774, 0.7358, 0.6018], ["N", "2i", 0.3063, 0.3537, 0.8463]], "relaxed_in": "r²SCAN+rVV10", "starting_structure": "a measured one from the Crystallography Open Database"}, "ground_state": {"method": "r²SCAN+rVV10", "program": "our DFT code", "energy_above_hull_meV_per_atom": 215, "magnetic_order": "none"}, "notes_on_the_results": {"notes": ["The remaining notes are on the crystal's structure and ground state.", "Its volume ends 7% smaller than in the measured structure from which it began. The calculation leaves out thermal and zero-point expansion."]}, "run_times": {"this_property": ["Our DFT code, r²SCAN+rVV10 single point with Bader charges (36 atoms, 140 k-points): 12 s on 16 vCPUs (AMD EPYC)."]}}